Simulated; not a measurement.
{"formula": "TaOI2", "space_group": "C2/m", "property": "point defect", "of": {"defect": "I vacancy", "site": ["I", "4i", 0.1263, 0, 0.0679]}, "method": {"name": "HSE06 supercell at one k-point, with the atoms held where r²SCAN+rVV10 left them after a search in PBEsol, and corrected for its size", "program": "VASP 6.6.1, with our DFT code for the band gap and the permittivities, and pydefect 0.10.1 for the correction", "known_error": "Seven anion vacancies' levels were 0.5 eV from measured ones on average."}, "notes": ["Charges from +3 to −1 were calculated, in a supercell of 48 atoms whose images lie 10.9 Å apart. There, at one mean-value k-point, away from Γ, VASP relaxed twelve defect structures with PBEsol, and then, with r²SCAN+rVV10, the best at each charge that the defect held. A relaxation stops, often at its first step in the second functional, once it is predicted to gain under 4 meV more in the first or 8 meV in the second, and that gain is counted. One that runs out of steps may have up to 50 meV left. The size correction (after Kumagai and Oba) uses a static permittivity of 6 to 43 by axis. Of two sites it is on the one that is lowest at a charge of +1, by 0.63 eV in PBEsol. Its other charges were started only there, and on another site its levels may differ.", "The remaining notes are on the crystal's structure and ground state.", "The gap of a halide in r²SCAN+rVV10 is typically 25 to 35% too narrow, by our tests."], "caution": "Some of these results are doubtful; see the notes after them.", "values": {"host_band_gap_eV": 1.68, "stable_charges": null, "transition_levels": [{"charges": "+3/+1", "above_valence_band_eV": null, "below_conduction_band_eV": null}, {"charges": "+1/0", "above_valence_band_eV": null, "below_conduction_band_eV": null}]}, "structure": {"cell": {"a": 15.443, "b": 3.864, "c": 7.461, "beta": 105.29}, "sites": [["Ta", "4i", 0.0004, 0, 0.2945], ["O", "4i", 0.5007, 0, 0.2874], ["I", "4i", 0.1263, 0, 0.0679], ["I", "4i", 0.1547, 0, 0.5863]], "relaxed_in": "r²SCAN+rVV10", "starting_structure": "a measured one from the Crystallography Open Database"}, "ground_state": {"method": "r²SCAN+rVV10", "program": "our DFT code", "energy_above_hull_meV_per_atom": 0, "magnetic_order": "none"}, "notes_on_the_results": {"notes": ["VASP then ran HSE06 on two of the defect's structures and on the perfect cell, with the atoms held. Those are the states that were stable in r²SCAN or might become so, and the hybrid hasn't tested any other charge. The valence-band top is the perfect cell's highest level, moved by r²SCAN's step from its k-point to the true top, and the gap of 1.7 eV is HSE06's by our DFT code. These values leave out spin–orbit coupling, which narrows the ground state's gap by 0.04 eV.", "The study in r²SCAN has these doubts. At a charge of +3, but for the move of the valence-band top to HSE06's, holes are bound hardly more deeply than in the perfect crystal, if at all, and may lie on the host. So that charge isn't counted. A separate search, for the crystal's doping limits, found this defect lower, with a formation energy at the valence-band top of −0.83 eV at a charge of +4, though perhaps on another site. So a stable charge or a level may be missing or wrong here. Whether a charge more positive than +1 is stable isn't known, since that turns on an energy that this method can't give. The hybrid ran only on its structures, so a level beside a charge of +3 isn't settled here either.", "As the Fermi level rises through the gap, the defect's charge seems to go from +3 to +1, then 0. (+3/+1) isn't settled: at a charge of +2, not every starting structure settled in the search for a distortion that traps its electron. Whatever that state's energy, the charges +3 and +1 cross 0.29 eV above the valence-band top and 1.39 eV below the conduction-band bottom. The charge of +1 may not be stable at all, since the state at a charge of +2 may lie lower. (+1/0) isn't settled: at a charge of 0, its electron might trap itself in so polar a crystal, and no distortion that would trap it was calculated. It isn't known whether the defect can turn negative.", "Counting from the valence-band top, the study from r²SCAN+rVV10's energies, in the same gap, has (+3/+1) unsettled at 0.34 eV; (+1/0) not settled. Not all of that study's levels are settled.", "At a charge of +1, its 2 nearest Ta (at first 2.89 Å away) move about 0.2 Å outwards, and its 4 nearest O (at first 3.44 Å away) move about 0.1 Å inwards. At a charge of +3, its 2 nearest Ta (at first 2.89 Å away) move about 0.15 Å outwards, and its 4 nearest O (at first 3.44 Å away) move about 0.15 Å inwards.", "Not every starting structure settled in the search for a distortion that traps an electron at a charge of +3, so a lower state at a charge of +2 may have been missed."]}, "run_times": {"this_property": ["Our DFT code, r²SCAN single point (8 atoms, 48 k-points): 9 s on 4 vCPUs (Intel Xeon Platinum 8375C).", "Our DFT code, r²SCAN single point (8 atoms, 200 k-points): 3 s on one H100 GPU.", "Our DFT code, r²SCAN single point with band energies, 4 runs (8 atoms): from 5 s (48 k-points, bands at 10 k-points) to 16 s (48 k-points, bands at 109 k-points) on 4 vCPUs, summing to 38 s.", "Our DFT code, HSE06 single point with band energies (8 atoms, 80 k-points, bands at 4 k-points): 2.5 min on 16 vCPUs (AMD EPYC).", "Our DFT code, r²SCAN DFPT Γ-point phonons, permittivity and Born charges with their ground state (8 atoms, 120 k-points, further k-points of its own for the field's response): 5 s on one H100 GPU.", "pydefect, finite-size charge corrections, 21 runs: 2 to 4 s each on 4 vCPUs, summing to 52 s.", "Its runs, timed or not, include those on the perfect crystal, and the semilocal search for the defect's structures."]}}